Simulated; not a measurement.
{"formula": "Ni3Pt", "space_group": "P6_3/mmc", "property": "relaxed structure and formation energy", "method": {"name": "r²SCAN", "program": "dft", "known_error": "On magnetic metals in our tests, it missed measured formation enthalpies by 0.08 eV per atom and volumes by 2% on average. Its competing phases and elements may have used one too. Put on one zero, their energies agreed within 0.13 meV per atom in nine of ten, but about one magnetic run in fifty ended in another state."}, "notes": ["A learned potential took the relaxation's first steps, and DFT finished it. No distortion of lower symmetry was looked for, except any that an order of spins or orbitals brings, so the crystal may be unstable against one.", "The values with spin–orbit coupling rest on a further run, with no atom moved and the spins started along c. All the others leave it out.", "The hull is built from a list of measured and predicted phases of these elements, in the same method. Most of those were relaxed by a learned potential and then loosely by DFT, which in a few left the potential's cell as it was.", "In our tests the cohesive energies of 22 transition metals missed by 0.4 eV per atom on average, and a compound carries its elements' errors in proportion.", "The states at the Fermi level are averaged over about 0.1 eV.", "The formation energy is relative to ferromagnetic fcc Ni and fcc Pt.", "r²SCAN can give a metal moments that are too large, or that the real one lacks, and can choose the wrong order."], "values": {"formation_energy_eV_per_atom": -0.057, "energy_above_hull_meV_per_atom": 33, "cohesive_energy_eV_per_atom": 4.97, "band_gap_eV": 0.0, "states_at_fermi_level_per_eV_per_atom": 0.91, "unenhanced_sommerfeld_coefficient_mJ_per_K2_per_mol_of_atoms": 2.15, "density_g_per_cm3": 12.91, "volume_Å3_per_atom": 11.94, "magnetic_order": "ferromagnetic", "kind_of_order_is_decided_in_this_method": true, "net_moment_μB_per_formula_unit": 2.81, "formation_energy_with_spin_orbit_eV_per_atom": -0.053, "band_gap_with_spin_orbit_eV": 0.0, "states_at_fermi_level_with_spin_orbit_per_eV_per_atom": 1.01, "dimensions_of_bonding": 3, "is_polar": false, "nearest_neighbours_Å": {"Ni–Ni": 2.52, "Ni–Pt": 2.57}, "neighbours": {"Ni": "8 Ni (2 at 2.52, 4 at 2.54 and 2 at 2.63 Å) and 4 Pt (2 at 2.57 and 2 at 2.58 Å) [anticuboctahedron]", "Pt": "12 Ni (6 at 2.57 and 6 at 2.58 Å) [anticuboctahedron]"}, "shortest_distances_of_other_pairs_Å": {"Pt–Pt": 3.63}, "lowest_mixture_of_other_formulas": [{"formula": "Ni4Pt", "space_group": "I4/m", "share_of_atoms": 0.5, "formation_energy_eV_per_atom": -0.066, "structure_is_from": "Alexandria"}, {"formula": "Ni7Pt3", "space_group": "C2/m", "share_of_atoms": 0.5, "formation_energy_eV_per_atom": -0.093, "structure_is_from": "Alexandria"}], "energy_above_that_mixture_meV_per_atom": 23}, "measured": ["Measured on Ni0.75Pt0.25 (alloy): saturation moment per atom 0.44 μB."], "structure": {"cell": {"a": 5.144, "c": 4.168}, "sites": [["Ni", "6h", 0.837, 0.674, 0.25], ["Pt", "2c", "1/3", "2/3", 0.25]], "relaxed_in": "r²SCAN", "before_relaxation": {"source": "a calculated one from the Alexandria database", "space_group": "P6_3/mmc", "cell": {"a": 5.181, "c": 4.211}, "sites": [["Ni", "6h", 0.8375, 0.675, 0.25], ["Pt", "2c", "1/3", "2/3", 0.25]]}}, "notes_on_the_results": {"notes": ["The crystal lies 33 meV per atom above another structure of this formula, one from the Materials Project in space group Pm-3m. That structure has a formation energy of −0.090 eV per atom and 11.9 Å³ per atom, and is listed with 4 atoms in its primitive cell. On its own mesh of k-points, that structure's gap is zero in r²SCAN. The Materials Project or the COD lists a sample in that space group.", "The relaxed crystal is itself among the listed phases, one built by analogy with a form of Co₃Pt."]}, "run_times": {"relaxation_and_ground_state": ["The learned potential PET-OMat, first guess at the structure, which DFT may not use (8 atoms): 8 s on 4 vCPUs (AMD EPYC).", "r²SCAN single point, 7 runs (8 atoms): from 8 s (640 k-points, light settings) to 40 s (640 k-points, spin-polarised, light settings) on 4 vCPUs (AMD EPYC), summing to 2.2 min.", "r²SCAN single point, 6 runs (16 atoms, spin-polarised): from 12 s (320 k-points, light settings) to 46 s (384 k-points, light settings) on 16 vCPUs (AMD EPYC), summing to 2.4 min.", "r²SCAN relaxation, 5 runs (spin-polarised): from 11 s (8 atoms, 576 k-points, 6 steps) to 41 s (16 atoms, 448 k-points, 5 steps) on 16 vCPUs (AMD EPYC), summing to 2.2 min.", "r²SCAN single point, 3 runs (8 atoms, 640 k-points, spin-polarised, light settings): 37 s to 1.7 min each on 4 vCPUs (AMD EPYC), summing to 3.2 min.", "r²SCAN single point, 2 runs (16 atoms, 320 k-points, spin-polarised, light settings): 4.1 to 4.9 min each on 16 vCPUs (AMD EPYC).", "r²SCAN relaxation (8 atoms, 441 k-points, spin-polarised, 7 steps): 1.9 min on 16 vCPUs (AMD EPYC).", "r²SCAN single point with band energies (8 atoms, 1,200 k-points, bands at 209 k-points, spin-polarised): 29 s on 16 vCPUs (Intel Xeon).", "r²SCAN single point with density of states (8 atoms, 252 k-points, 2,016-point k-mesh for the density of states, spin-polarised): 25 s on 4 vCPUs (AMD EPYC).", "r²SCAN+SOC single point with density of states (8 atoms, 252 k-points, 2,016-point k-mesh for the density of states): 76 s on 16 vCPUs (AMD EPYC).", "Together these used 5.0 vCPU-hours."]}}